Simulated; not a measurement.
{"formula": "CsBiS2", "space_group": "P2_1/c", "property": "band gap", "method": {"name": "HSE06, without phonons or spin–orbit coupling, but for the values that name the coupling", "program": "dft", "known_error": "In our tests on 56 compounds of Tl, Pb or Bi, HSE06 without spin–orbit coupling missed the measured gap by 0.5 eV on average, and was usually too wide."}, "notes": ["HSE06's band edges were sought on its k-mesh, at points where the ground state's bands lie at or near their edges, and where its own levels pointed to a narrower gap. So a place that symmetry doesn't fix is usually taken from those bands, and is only rough.", "The change that spin–orbit coupling makes to the gap is from HSE06 made self-consistent with it.", "In our tests on 16 gaps under 4 eV, HSE06 with the coupling was 0.2 eV narrower than measured on average, and it can be 1 eV narrower in an ionic crystal.", "Coordinates of k are in the reciprocal axes of the conventional cell."], "values": {"band_gap_eV": 2.34, "gap_type": "indirect", "valence_top_at": "near k = (0.09, 0, 0.35)", "conduction_bottom_at": "zone-boundary point k = (0.5, 0, 0)", "least_direct_gap_eV": 2.53, "least_direct_gap_at": "zone-boundary point k = (0.5, 0, 0)", "band_gap_with_spin_orbit_eV": 2.1, "least_direct_gap_with_spin_orbit_eV": 2.28}, "measured": ["Measured: band gap 1.43 eV (β, CsSbS2 type)."], "structure": {"cell": {"a": 7.756, "b": 9.572, "c": 7.315, "beta": 101.67}, "sites": [["Cs", "4e", 0.1327, 0.0668, 0.285], ["Bi", "4e", 0.4174, 0.6657, 0.3543], ["S", "4e", 0.1903, 0.7477, 0.5376], ["S", "4e", 0.3228, 0.0888, 0.8024]], "relaxed_in": "r²SCAN+rVV10", "starting_structure": "a calculated one from the Materials Project"}, "ground_state": {"method": "r²SCAN+rVV10", "program": "dft", "energy_above_hull_meV_per_atom": 30, "band_gap_eV": 1.93, "band_gap_with_spin_orbit_eV": 1.68, "magnetic_order": "none"}, "notes_on_the_results": {"notes": ["The remaining notes are on the crystal's structure and ground state.", "The crystal lies 30 meV per atom above another structure of this formula, one built by analogy with a form of RbBiS₂, in space group R-3m."]}, "run_times": {"this_property": ["HSE06 single point with band energies (16 atoms, 20 k-points, bands at 7 k-points): 32 s on 32 vCPUs (Intel Xeon).", "HSE06 single point with band energies (16 atoms, 8 k-points, bands at 2 k-points): 18 s on 16 vCPUs (Intel Xeon).", "HSE06+SOC single point with band energies (16 atoms, 8 k-points, bands at 2 k-points): 1.9 min on 32 vCPUs (Intel Xeon).", "Together these used 82 vCPU-minutes."]}}